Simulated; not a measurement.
{"material": "amorphous Ga₂Si₂O₇ on InGaAs₂", "family": "amorphous insulators on silicon, germanium and other cubic channels", "design": {"channel": "InGaAs2", "host": "Si", "guest": "Ga", "share": 0.5, "nitrogen": 0}, "what": "one periodic stack of amorphous Ga₂Si₂O₇ and InGaAs₂(001), with two interfaces", "formula": "Ga54In24As40O117Si30", "method": "A stack is periodic, with two abrupt interfaces on InGaAs₂(001), and has no native oxide, interlayer, hydrogen or fixed charge. Both of the channel's faces end in Ga and In. The insulator has just enough extra anions to take the electrons of the faces' cut bonds. The channel is an unstrained, ordered cell of eight atoms, and not a random alloy. The insulator was melted and quenched between the faces by the learned potential PET-MAD, with every mass set to 25 u, under restraints that keep the channel whole, its back bonds free of anions, the anions apart and the film unpolarised. Then r²SCAN relaxed it for up to about eight steps at one k-point, with the channel's inner planes held, and lined up the two sides by the potentials at their atoms. The insulator's edges are medians over 6 cells of the glass alone, which PET-MAD quenched and r²SCAN relaxed. They are from PBE0 with 1/ε∞ of exact exchange, in one snapshot of PET-MAD's zero-point and 300 K vibrations. The channel's edges are HSE06's at r²SCAN's lattice, with the valence edge raised as spin–orbit coupling raises r²SCAN's. The code is our DFT code, but for the channel's lattice and spin–orbit shift and the glass's ε∞, which are VASP's.", "check_against_measurements": {"summary": "This method failed its check, against internal photoemission from one group on 12 channels and photoemission from seven groups on silicon. Between channels, a change in the insulator's conduction edge over the channel's valence edge was 0.68 eV off (root mean square), where 0.5 was allowed and predicting no change gives 0.70. A change of insulator was 0.69 eV off for electrons, against 0.64, and 0.87 for holes, against 0.92. Without silica, both were about twice as far off as predicting no change. Against internal photoemission, the conduction edges of insulators other than silica lay 0.5 eV too low on silicon, on average, and 0.5 eV too high on germanium. Barriers for holes were 0.7 eV too high on average, and Al₂O₃'s and HfO₂'s on silicon 0.9 to 2.3 eV too high. Nine of the alloy channels weren't compared, SiGe among them. The channel's gap, which the barrier for electrons subtracts, is unchecked, as are the density, the permittivity and the bonds.", "properties": {}}, "caveats": ["The potential feels no long-range field, and it sets where the ions near the interface end up, and so the interface's dipole. Melting eight pairs again in r²SCAN moved their mean barriers by up to 0.7 eV, and the standard errors leave that out.", "A stack has a gap if r²SCAN gives it over 0.3 eV at its one k-point. The others are averaged in, and the mean is unsound if they are the majority.", "By our own rule, a cell is partly crystallised if its cations' strongest Bragg peak is over half a perfect crystal's. Glassy ones have 0.15 to 0.4 of it, and some lie between.", "The hybrid's gaps of these glasses can miss those of real films by about 2 eV either way. Silica's is 9.9 eV against a measured 8.9 (Afanas'ev and Stesmans, 2000)."], "this_stack": {"electron_barrier_ev": 2.055, "hole_barrier_ev": 4.262, "r2scan_gap_at_one_k_point_ev": 1.324}, "mean_of_all_stacks": {"electron_barrier_ev": 2.518, "hole_barrier_ev": 3.799, "percent_with_a_gap": 100.0}, "partly_crystallised": false, "strongest_bragg_peak_of_the_cations": 0.157, "mean_atom_of_the_channel_faces": {"bonds_to_insulator_anions": 2.188, "bonds_to_insulator_cations": 0.188, "bonds_along_the_face": 0.0, "share_with_under_four_bonds": 0.062}, "largest_force_left_ev_angstrom": 0.429, "quench_ps": 14.1, "structure_from_learned_potential": {"lattice_angstrom": [[11.782, 0.0, 0.0], [0.0, 11.782, 0.0], [0.0, 0.0, 34.791]], "sites_fractional": [["Ga", 0.0094, 0.0135, 0.4241], ["In", 0.2665, 0.2762, 0.4182], ["Ga", 0.0494, 0.442, 0.4411], ["In", 0.1614, 0.7169, 0.4433], ["Ga", 0.5103, 0.0178, 0.4235], ["In", 0.7806, 0.3129, 0.4329], ["Ga", 0.4911, 0.4694, 0.4017], ["In", 0.7878, 0.7889, 0.4172], ["As", 0.1199, 0.3847, 0.3763], ["As", 0.3799, 0.1209, 0.3799], ["As", 0.1185, 0.8684, 0.3861], ["As", 0.381, 0.6388, 0.3881], ["As", 0.643, 0.3685, 0.3729], ["As", 0.8861, 0.1458, 0.3873], ["As", 0.6213, 0.8874, 0.3813], ["As", 0.9039, 0.6263, 0.3856], ["Ga", 0.0036, 0.2521, 0.3394], ["In", 0.2457, 0.9936, 0.3394], ["Ga", 0.9989, 0.7524, 0.3401], ["In", 0.2606, 0.5141, 0.339], ["Ga", 0.5014, 0.2466, 0.3377], ["In", 0.76, 0.013, 0.3402], ["Ga", 0.5015, 0.748, 0.341], ["In", 0.7665, 0.52, 0.3379], ["As", 0.1151, 0.125, 0.2963], ["As", 0.385, 0.375, 0.2963], ["As", 0.1151, 0.625, 0.2963], ["As", 0.385, 0.875, 0.2963], ["As", 0.6151, 0.125, 0.2963], ["As", 0.885, 0.375, 0.2963], ["As", 0.6151, 0.625, 0.2963], ["As", 0.885, 0.875, 0.2963], ["Ga", 0.0, 0.0, 0.254], ["In", 0.25, 0.25, 0.254], ["Ga", 0.0, 0.5, 0.254], ["In", 0.25, 0.75, 0.254], ["Ga", 0.5, 0.0, 0.254], ["In", 0.75, 0.25, 0.254], ["Ga", 0.5, 0.5, 0.254], ["In", 0.75, 0.75, 0.254], ["As", 0.1151, 0.375, 0.2116], ["As", 0.385, 0.125, 0.2116], ["As", 0.1151, 0.875, 0.2116], ["As", 0.385, 0.625, 0.2116], ["As", 0.6151, 0.375, 0.2116], ["As", 0.885, 0.125, 0.2116], ["As", 0.6151, 0.875, 0.2116], ["As", 0.885, 0.625, 0.2116], ["Ga", 0.0, 0.25, 0.1693], ["In", 0.25, 0.0, 0.1693], ["Ga", 0.0, 0.75, 0.1693], ["In", 0.25, 0.5, 0.1693], ["Ga", 0.5, 0.25, 0.1693], ["In", 0.75, 0.0, 0.1693], ["Ga", 0.5, 0.75, 0.1693], ["In", 0.75, 0.5, 0.1693], ["As", 0.1151, 0.125, 0.127], ["As", 0.385, 0.375, 0.127], ["As", 0.1151, 0.625, 0.127], ["As", 0.385, 0.875, 0.127], ["As", 0.6151, 0.125, 0.127], ["As", 0.885, 0.375, 0.127], ["As", 0.6151, 0.625, 0.127], ["As", 0.885, 0.875, 0.127], ["Ga", 0.9948, 0.9992, 0.0838], ["In", 0.2483, 0.2514, 0.0866], ["Ga", 0.9976, 0.4972, 0.0853], ["In", 0.2451, 0.7573, 0.0839], ["Ga", 0.5016, 0.9975, 0.0861], ["In", 0.746, 0.2586, 0.0844], ["Ga", 0.4954, 0.5093, 0.0873], ["In", 0.7547, 0.7504, 0.0821], ["As", 0.1196, 0.3781, 0.0449], ["As", 0.3756, 0.1153, 0.0469], ["As", 0.1075, 0.8725, 0.039], ["As", 0.3879, 0.6367, 0.0424], ["As", 0.61, 0.3961, 0.0461], ["As", 0.8862, 0.1345, 0.0433], ["As", 0.6278, 0.898, 0.0406], ["As", 0.8829, 0.6099, 0.0403], ["Ga", 0.0144, 0.2482, 0.0016], ["In", 0.2242, 0.0241, 0.0012], ["Ga", 0.0221, 0.712, 0.0001], ["In", 0.255, 0.5011, 0.0043], ["Ga", 0.4804, 0.2653, 0.0155], ["In", 0.7251, 0.0681, 0.9969], ["Ga", 0.5154, 0.762, 0.0049], ["In", 0.7223, 0.5209, 0.9941], ["Ga", 0.7491, 0.3101, 0.7052], ["O", 0.8504, 0.49, 0.6095], ["O", 0.0339, 0.3587, 0.6571], ["Si", 0.8869, 0.2405, 0.5402], ["O", 0.9919, 0.749, 0.827], ["O", 0.9267, 0.8625, 0.9003], ["O", 0.3014, 0.041, 0.8176], ["O", 0.0772, 0.5882, 0.6244], ["O", 0.1557, 0.6732, 0.7665], ["O", 0.6511, 0.4808, 0.8623], ["O", 0.0002, 0.2614, 0.8111], ["O", 0.641, 0.3405, 0.4691], ["Si", 0.4315, 0.4862, 0.808], ["O", 0.5509, 0.1145, 0.5449], ["O", 0.8895, 0.9899, 0.7355], ["O", 0.9194, 0.78, 0.7609], ["O", 0.0187, 0.7758, 0.5835], ["O", 0.5905, 0.1925, 0.9881], ["Si", 0.1667, 0.5461, 0.7841], ["O", 0.6462, 0.2936, 0.5809], ["Ga", 0.9663, 0.4993, 0.6439], ["Ga", 0.8475, 0.0786, 0.9161], ["O", 0.4241, 0.4006, 0.8432], ["O", 0.9863, 0.5699, 0.5553], ["O", 0.5894, 0.7226, 0.5242], ["O", 0.0297, 0.9941, 0.5895], ["Ga", 0.5921, 0.1958, 0.9338], ["O", 0.5599, 0.6821, 0.8961], ["O", 0.906, 0.5453, 0.8545], ["Si", 0.0286, 0.121, 0.6065], ["Ga", 0.0102, 0.2555, 0.8728], ["Si", 0.7952, 0.0864, 0.7324], ["O", 0.4354, 0.3526, 0.4341], ["O", 0.2577, 0.2605, 0.9242], ["Ga", 0.7281, 0.677, 0.5163], ["Ga", 0.5925, 0.1439, 0.7687], ["O", 0.483, 0.6118, 0.8208], ["O", 0.9281, 0.9035, 0.5272], ["Si", 0.29, 0.8069, 0.8699], ["Ga", 0.1631, 0.1354, 0.9247], ["O", 0.4302, 0.8953, 0.6974], ["Ga", 0.0303, 0.7779, 0.876], ["Si", 0.9289, 0.8345, 0.4867], ["O", 0.0908, 0.9545, 0.7925], ["Si", 0.8616, 0.2451, 0.8039], ["Si", 0.5295, 0.777, 0.5616], ["Ga", 0.172, 0.3248, 0.636], ["O", 0.3503, 0.0358, 0.5179], ["O", 0.455, 0.3056, 0.6322], ["O", 0.1178, 0.4399, 0.7589], ["O", 0.516, 0.0669, 0.9291], ["O", 0.6092, 0.6619, 0.9747], ["O", 0.2933, 0.7709, 0.825], ["Si", 0.0857, 0.1972, 0.4868], ["Si", 0.2255, 0.2438, 0.5649], ["O", 0.792, 0.361, 0.8069], ["O", 0.2159, 0.3746, 0.5852], ["Ga", 0.5423, 0.3732, 0.8755], ["O", 0.4564, 0.3763, 0.7043], ["O", 0.2499, 0.2356, 0.7827], ["Si", 0.0391, 0.5181, 0.8635], ["O", 0.8168, 0.1655, 0.6943], ["O", 0.7199, 0.3647, 0.6575], ["O", 0.4335, 0.1545, 0.685], ["O", 0.1513, 0.5489, 0.4536], ["O", 0.824, 0.1714, 0.7677], ["O", 0.3703, 0.5471, 0.5346], ["O", 0.7632, 0.5633, 0.5452], ["O", 0.7167, 0.4332, 0.9452], ["O", 0.8279, 0.1671, 0.8409], ["O", 0.9117, 0.5549, 0.7783], ["Ga", 0.4002, 0.034, 0.7125], ["Si", 0.599, 0.7422, 0.9346], ["O", 0.0384, 0.7604, 0.4831], ["O", 0.9151, 0.7553, 0.9659], ["O", 0.6963, 0.0757, 0.5993], ["Ga", 0.4121, 0.9624, 0.9255], ["O", 0.3681, 0.3429, 0.9875], ["O", 0.2851, 0.709, 0.902], ["O", 0.5782, 0.5144, 0.6353], ["O", 0.5739, 0.1534, 0.4385], ["O", 0.7184, 0.6794, 0.6511], ["O", 0.7222, 0.7995, 0.9294], ["O", 0.9023, 0.4201, 0.4517], ["Ga", 0.908, 0.4974, 0.733], ["O", 0.6145, 0.126, 0.8191], ["O", 0.1606, 0.8737, 0.8702], ["Si", 0.9518, 0.8909, 0.5729], ["O", 0.445, 0.728, 0.747], ["Ga", 0.8296, 0.3302, 0.9394], ["O", 0.9554, 0.2095, 0.5012], ["O", 0.8805, 0.3755, 0.5437], ["Si", 0.4765, 0.6111, 0.6329], ["Ga", 0.3085, 0.6842, 0.5261], ["O", 0.1226, 0.5416, 0.8276], ["O", 0.5097, 0.4393, 0.7741], ["O", 0.5074, 0.6953, 0.5977], ["O", 0.4965, 0.8274, 0.9533], ["O", 0.6669, 0.0461, 0.7372], ["O", 0.0634, 0.8842, 0.7192], ["Ga", 0.2978, 0.5164, 0.5787], ["O", 0.1451, 0.6345, 0.9769], ["Si", 0.5591, 0.4033, 0.733], ["O", 0.6058, 0.8832, 0.5759], ["O", 0.4411, 0.2336, 0.4934], ["O", 0.9353, 0.3529, 0.9758], ["O", 0.8966, 0.3457, 0.7227], ["Ga", 0.7987, 0.4324, 0.8537], ["O", 0.3112, 0.5375, 0.7892], ["O", 0.6327, 0.2418, 0.8815], ["O", 0.0695, 0.6251, 0.8948], ["Ga", 0.1094, 0.2863, 0.77], ["Si", 0.7192, 0.7956, 0.6741], ["Si", 0.7019, 0.9392, 0.6034], ["Si", 0.3437, 0.351, 0.9405], ["Ga", 0.5946, 0.3586, 0.6234], ["O", 0.1978, 0.6461, 0.5658], ["O", 0.8366, 0.9711, 0.9564], ["O", 0.7682, 0.1738, 0.5358], ["Ga", 0.9733, 0.2316, 0.689], ["O", 0.7583, 0.1831, 0.9456], ["Ga", 0.6178, 0.6347, 0.8506], ["Si", 0.4916, 0.7759, 0.7066], ["O", 0.4416, 0.1099, 0.762], ["O", 0.6818, 0.903, 0.6475], ["O", 0.902, 0.916, 0.4492], ["O", 0.88, 0.5482, 0.685], ["O", 0.7276, 0.7039, 0.8251], ["O", 0.0585, 0.1767, 0.7329], ["Ga", 0.8631, 0.6761, 0.805], ["O", 0.0974, 0.0812, 0.4626], ["O", 0.8277, 0.8922, 0.5924], ["Ga", 0.1977, 0.6098, 0.9271], ["Si", 0.8698, 0.4985, 0.5633], ["O", 0.8645, 0.3322, 0.8875], ["Ga", 0.1001, 0.0225, 0.7414], ["O", 0.728, 0.039, 0.8849], ["O", 0.2655, 0.0111, 0.9428], ["O", 0.3862, 0.8963, 0.8801], ["O", 0.6648, 0.4796, 0.7174], ["O", 0.3591, 0.5445, 0.6248], ["O", 0.1572, 0.2094, 0.5274], ["Si", 0.4264, 0.1436, 0.5283], ["Si", 0.8504, 0.8418, 0.9385], ["O", 0.981, 0.1586, 0.9159], ["Si", 0.3113, 0.1141, 0.7795], ["O", 0.2584, 0.044, 0.7408], ["O", 0.404, 0.811, 0.5442], ["Si", 0.0676, 0.6475, 0.5823], ["O", 0.3561, 0.2133, 0.5618], ["O", 0.4802, 0.9141, 0.4595], ["Si", 0.697, 0.1383, 0.855], ["Ga", 0.3798, 0.8984, 0.497], ["O", 0.6281, 0.2805, 0.7407], ["Ga", 0.0689, 0.7955, 0.7822], ["O", 0.2849, 0.482, 0.9416], ["O", 0.8491, 0.8196, 0.6889], ["O", 0.4738, 0.3391, 0.9224], ["O", 0.8088, 0.7567, 0.4823], ["Si", 0.9258, 0.8617, 0.7234], ["Ga", 0.3776, 0.701, 0.7904], ["Ga", 0.1638, 0.0099, 0.8383], ["O", 0.0097, 0.1263, 0.6518], ["O", 0.4676, 0.6824, 0.6728], ["O", 0.0757, 0.3977, 0.8809], ["O", 0.1593, 0.1835, 0.6026], ["O", 0.1161, 0.1485, 0.9784], ["Ga", 0.7188, 0.5307, 0.6647], ["O", 0.9486, 0.1988, 0.5799], ["O", 0.2661, 0.3031, 0.6745], ["Si", 0.4025, 0.283, 0.6737], ["O", 0.2796, 0.7769, 0.4857], ["Si", 0.5289, 0.2684, 0.4591], ["Si", 0.6618, 0.167, 0.5657], ["O", 0.6297, 0.7918, 0.7098], ["O", 0.1326, 0.1319, 0.8696], ["O", 0.1338, 0.3031, 0.4614]]}, "structure_after_r2scan": {"lattice_angstrom": [[11.782, 0.0, 0.0], [0.0, 11.782, 0.0], [0.0, 0.0, 34.791]], "sites_fractional": [["Ga", 0.0011, 0.0048, 0.4233], ["In", 0.2602, 0.2713, 0.4179], ["Ga", 0.0417, 0.4326, 0.439], ["In", 0.1488, 0.7069, 0.4409], ["Ga", 0.5023, 0.0114, 0.4221], ["In", 0.7705, 0.3043, 0.4325], ["Ga", 0.4866, 0.467, 0.402], ["In", 0.7796, 0.7832, 0.4161], ["As", 0.1179, 0.3792, 0.3748], ["As", 0.3744, 0.1184, 0.3794], ["As", 0.1134, 0.8636, 0.3856], ["As", 0.3788, 0.6367, 0.3888], ["As", 0.6378, 0.3658, 0.3726], ["As", 0.8823, 0.1415, 0.3873], ["As", 0.6161, 0.8833, 0.3805], ["As", 0.9014, 0.6242, 0.3858], ["Ga", 0.0001, 0.2476, 0.339], ["In", 0.2417, 0.9898, 0.3393], ["Ga", 0.9952, 0.7495, 0.3396], ["In", 0.2594, 0.5123, 0.3392], ["Ga", 0.4974, 0.2439, 0.3378], ["In", 0.7577, 0.0098, 0.3404], ["Ga", 0.4982, 0.7446, 0.3406], ["In", 0.7641, 0.517, 0.3384], ["As", 0.1151, 0.125, 0.2963], ["As", 0.385, 0.375, 0.2963], ["As", 0.1151, 0.625, 0.2963], ["As", 0.385, 0.875, 0.2963], ["As", 0.6151, 0.125, 0.2963], ["As", 0.885, 0.375, 0.2963], ["As", 0.6151, 0.625, 0.2963], ["As", 0.885, 0.875, 0.2963], ["Ga", 0.0, 0.0, 0.254], ["In", 0.25, 0.25, 0.254], ["Ga", 0.0, 0.5, 0.254], ["In", 0.25, 0.75, 0.254], ["Ga", 0.5, 0.0, 0.254], ["In", 0.75, 0.25, 0.254], ["Ga", 0.5, 0.5, 0.254], ["In", 0.75, 0.75, 0.254], ["As", 0.1151, 0.375, 0.2116], ["As", 0.385, 0.125, 0.2116], ["As", 0.1151, 0.875, 0.2116], ["As", 0.385, 0.625, 0.2116], ["As", 0.6151, 0.375, 0.2116], ["As", 0.885, 0.125, 0.2116], ["As", 0.6151, 0.875, 0.2116], ["As", 0.885, 0.625, 0.2116], ["Ga", 0.0, 0.25, 0.1693], ["In", 0.25, 0.0, 0.1693], ["Ga", 0.0, 0.75, 0.1693], ["In", 0.25, 0.5, 0.1693], ["Ga", 0.5, 0.25, 0.1693], ["In", 0.75, 0.0, 0.1693], ["Ga", 0.5, 0.75, 0.1693], ["In", 0.75, 0.5, 0.1693], ["As", 0.1151, 0.125, 0.127], ["As", 0.385, 0.375, 0.127], ["As", 0.1151, 0.625, 0.127], ["As", 0.385, 0.875, 0.127], ["As", 0.6151, 0.125, 0.127], ["As", 0.885, 0.375, 0.127], ["As", 0.6151, 0.625, 0.127], ["As", 0.885, 0.875, 0.127], ["Ga", 0.9983, 0.9948, 0.0836], ["In", 0.2498, 0.2487, 0.0866], ["Ga", 0.9998, 0.493, 0.0847], ["In", 0.2483, 0.7529, 0.0838], ["Ga", 0.5037, 0.9937, 0.0859], ["In", 0.7516, 0.2526, 0.0841], ["Ga", 0.5, 0.5034, 0.0862], ["In", 0.7566, 0.7466, 0.0824], ["As", 0.1166, 0.367, 0.0431], ["As", 0.3724, 0.1063, 0.0472], ["As", 0.1053, 0.8615, 0.0383], ["As", 0.3885, 0.6281, 0.0412], ["As", 0.6114, 0.3835, 0.0441], ["As", 0.8908, 0.1269, 0.0416], ["As", 0.6275, 0.8884, 0.0397], ["As", 0.8794, 0.6019, 0.0398], ["Ga", 0.0217, 0.2319, 0.9976], ["In", 0.2259, 0.0093, 0.0007], ["Ga", 0.0209, 0.6987, 0.9995], ["In", 0.2567, 0.4878, 0.0043], ["Ga", 0.4822, 0.2484, 0.0145], ["In", 0.7305, 0.0515, 0.9966], ["Ga", 0.5177, 0.7497, 0.0038], ["In", 0.7233, 0.5068, 0.9922], ["Ga", 0.7326, 0.256, 0.6959], ["O", 0.8342, 0.474, 0.6109], ["O", 0.0274, 0.3457, 0.657], ["Si", 0.8747, 0.2262, 0.5396], ["O", 0.9861, 0.7205, 0.8234], ["O", 0.9217, 0.8373, 0.896], ["O", 0.3018, 0.0031, 0.8141], ["O", 0.0588, 0.5778, 0.6253], ["O", 0.17, 0.6469, 0.7668], ["O", 0.649, 0.4581, 0.8606], ["O", 0.9944, 0.2304, 0.8116], ["O", 0.6312, 0.334, 0.4688], ["Si", 0.4345, 0.4594, 0.8077], ["O", 0.5388, 0.0994, 0.5403], ["O", 0.8784, 0.9512, 0.7404], ["O", 0.9532, 0.7447, 0.7474], ["O", 0.9976, 0.761, 0.5823], ["O", 0.5816, 0.1614, 0.9862], ["Si", 0.1719, 0.5171, 0.783], ["O", 0.6241, 0.28, 0.5769], ["Ga", 0.9555, 0.4843, 0.6468], ["Ga", 0.8376, 0.0559, 0.9133], ["O", 0.4222, 0.3801, 0.8442], ["O", 0.9708, 0.5518, 0.5565], ["O", 0.578, 0.7112, 0.5241], ["O", 0.0177, 0.9798, 0.5897], ["Ga", 0.5881, 0.1734, 0.9328], ["O", 0.5542, 0.6616, 0.8949], ["O", 0.9074, 0.5135, 0.85], ["Si", 0.0193, 0.1079, 0.6059], ["Ga", 0.0097, 0.2277, 0.8722], ["Si", 0.7911, 0.0517, 0.7337], ["O", 0.4292, 0.3459, 0.4322], ["O", 0.2668, 0.2416, 0.9217], ["Ga", 0.7186, 0.6684, 0.5176], ["Ga", 0.5859, 0.117, 0.7679], ["O", 0.4876, 0.5862, 0.8169], ["O", 0.9236, 0.8958, 0.5258], ["Si", 0.2884, 0.7805, 0.8696], ["Ga", 0.1823, 0.1116, 0.9224], ["O", 0.4264, 0.8766, 0.6939], ["Ga", 0.0263, 0.7513, 0.873], ["Si", 0.9189, 0.8247, 0.4859], ["O", 0.0935, 0.9249, 0.7884], ["Si", 0.8556, 0.2159, 0.8034], ["Si", 0.5136, 0.7661, 0.5605], ["Ga", 0.1651, 0.3102, 0.6363], ["O", 0.3369, 0.0261, 0.5134], ["O", 0.4318, 0.293, 0.6302], ["O", 0.1254, 0.4094, 0.7596], ["O", 0.4964, 0.0641, 0.9174], ["O", 0.6062, 0.6457, 0.9733], ["O", 0.2953, 0.737, 0.8258], ["Si", 0.0741, 0.1878, 0.4859], ["Si", 0.2147, 0.2311, 0.564], ["O", 0.788, 0.3337, 0.8049], ["O", 0.205, 0.3609, 0.5848], ["Ga", 0.5405, 0.3533, 0.8763], ["O", 0.4572, 0.3582, 0.7026], ["O", 0.2431, 0.2024, 0.7841], ["Si", 0.041, 0.49, 0.8618], ["O", 0.8105, 0.1199, 0.6928], ["O", 0.6901, 0.3399, 0.6553], ["O", 0.4281, 0.1377, 0.6826], ["O", 0.1456, 0.5387, 0.451], ["O", 0.8242, 0.1464, 0.7656], ["O", 0.3518, 0.5377, 0.5328], ["O", 0.7485, 0.5509, 0.5459], ["O", 0.7224, 0.4185, 0.943], ["O", 0.8146, 0.1376, 0.8389], ["O", 0.8905, 0.5283, 0.7711], ["Ga", 0.3953, 0.0148, 0.7094], ["Si", 0.5981, 0.7226, 0.9329], ["O", 0.0253, 0.7464, 0.481], ["O", 0.9196, 0.7358, 0.9625], ["O", 0.6762, 0.065, 0.5981], ["Ga", 0.4161, 0.9406, 0.9234], ["O", 0.3674, 0.3269, 0.9874], ["O", 0.2803, 0.687, 0.9028], ["O", 0.5675, 0.4999, 0.6295], ["O", 0.5669, 0.1461, 0.4381], ["O", 0.7056, 0.6685, 0.6451], ["O", 0.724, 0.7717, 0.9263], ["O", 0.894, 0.4132, 0.4488], ["Ga", 0.8241, 0.4681, 0.7313], ["O", 0.6, 0.1069, 0.8185], ["O", 0.1571, 0.8448, 0.8674], ["Si", 0.9378, 0.8801, 0.5719], ["O", 0.4353, 0.7125, 0.7453], ["Ga", 0.8292, 0.3093, 0.9375], ["O", 0.9432, 0.2014, 0.5001], ["O", 0.8628, 0.3608, 0.5445], ["Si", 0.4634, 0.5961, 0.6307], ["Ga", 0.2898, 0.6753, 0.5253], ["O", 0.1232, 0.5174, 0.826], ["O", 0.5094, 0.3998, 0.7749], ["O", 0.4874, 0.6839, 0.5961], ["O", 0.5019, 0.8156, 0.9509], ["O", 0.661, 0.0164, 0.7385], ["O", 0.0527, 0.8974, 0.7034], ["Ga", 0.2818, 0.5049, 0.5772], ["O", 0.1413, 0.6167, 0.9764], ["Si", 0.5594, 0.3748, 0.733], ["O", 0.5876, 0.8727, 0.5755], ["O", 0.4278, 0.2255, 0.4912], ["O", 0.9455, 0.3321, 0.9694], ["O", 0.8665, 0.3202, 0.7148], ["Ga", 0.7932, 0.4028, 0.8523], ["O", 0.3156, 0.5072, 0.7877], ["O", 0.6318, 0.2242, 0.8802], ["O", 0.066, 0.5985, 0.8925], ["Ga", 0.106, 0.2605, 0.7715], ["Si", 0.7108, 0.7802, 0.671], ["Si", 0.6854, 0.9285, 0.6022], ["Si", 0.3455, 0.3348, 0.9406], ["Ga", 0.5711, 0.3414, 0.6198], ["O", 0.1798, 0.6338, 0.5656], ["O", 0.8319, 0.9483, 0.9533], ["O", 0.7569, 0.158, 0.535], ["Ga", 0.9674, 0.2167, 0.69], ["O", 0.7544, 0.1637, 0.944], ["Ga", 0.615, 0.6127, 0.8501], ["Si", 0.4845, 0.7563, 0.7048], ["O", 0.4359, 0.0872, 0.7591], ["O", 0.6698, 0.8908, 0.6463], ["O", 0.893, 0.9061, 0.4481], ["O", 0.8517, 0.5277, 0.6829], ["O", 0.7291, 0.675, 0.825], ["O", 0.0523, 0.1592, 0.7326], ["Ga", 0.8633, 0.6269, 0.8086], ["O", 0.0866, 0.0707, 0.4623], ["O", 0.8103, 0.8841, 0.5887], ["Ga", 0.1914, 0.588, 0.9272], ["Si", 0.853, 0.4832, 0.5643], ["O", 0.8633, 0.3073, 0.8854], ["Ga", 0.0964, 0.0025, 0.7382], ["O", 0.7134, 0.0155, 0.8842], ["O", 0.2712, 0.9866, 0.9425], ["O", 0.3823, 0.8729, 0.8787], ["O", 0.6625, 0.4604, 0.7208], ["O", 0.3459, 0.5294, 0.6231], ["O", 0.1453, 0.2, 0.5265], ["Si", 0.4133, 0.1322, 0.5252], ["Si", 0.8501, 0.8198, 0.9355], ["O", 0.9727, 0.1262, 0.9105], ["Si", 0.3074, 0.0842, 0.7777], ["O", 0.2541, 0.0229, 0.7375], ["O", 0.3898, 0.8006, 0.5419], ["Si", 0.05, 0.6341, 0.5829], ["O", 0.3448, 0.1994, 0.5596], ["O", 0.4642, 0.9023, 0.4556], ["Si", 0.6842, 0.1151, 0.8543], ["Ga", 0.3669, 0.8865, 0.4941], ["O", 0.622, 0.2482, 0.7361], ["Ga", 0.0706, 0.764, 0.7805], ["O", 0.2818, 0.4626, 0.9407], ["O", 0.841, 0.806, 0.6845], ["O", 0.4775, 0.3262, 0.9237], ["O", 0.7974, 0.7491, 0.4833], ["Si", 0.9313, 0.8429, 0.7166], ["Ga", 0.3708, 0.672, 0.7882], ["Ga", 0.1651, 0.9811, 0.8366], ["O", 0.0004, 0.1184, 0.6509], ["O", 0.4584, 0.6614, 0.6715], ["O", 0.0765, 0.3692, 0.8784], ["O", 0.1506, 0.1688, 0.6016], ["O", 0.1208, 0.1299, 0.9739], ["Ga", 0.7149, 0.5152, 0.6535], ["O", 0.9394, 0.1838, 0.5785], ["O", 0.2563, 0.2851, 0.6757], ["Si", 0.3928, 0.2667, 0.6734], ["O", 0.2653, 0.7658, 0.4838], ["Si", 0.5201, 0.2614, 0.4582], ["Si", 0.6461, 0.1529, 0.563], ["O", 0.6227, 0.7694, 0.707], ["O", 0.1421, 0.104, 0.8689], ["O", 0.1217, 0.2924, 0.4597]]}, "definitions": "The barrier for holes is the channel's valence edge less the insulator's, and that for electrons is the insulator's conduction edge less the channel's. By our own rule, the glass's valence edge passes over one filled level for every 20 anions, which in oxides usually puts it 0.2 to 0.7 eV under the highest, and with nitrogen can put it further. Its conduction edge passes over up to as many empty levels that are spread over fewer than ten atoms.", "run_times": ["r²SCAN and HSE06 on the channel's crystal in our DFT code (8 atoms): 279 s on 16 vCPUs (AMD EPYC).", "melt, quench and vibrations of the glass with PET-MAD, 6 runs (121 atoms): 2,472 to 2,570 s each on 4 vCPUs (AMD EPYC).", "r²SCAN relaxation of the glass in our DFT code, 6 runs (121 atoms): 271 to 536 s each on 16 vCPUs (AMD EPYC, Intel Xeon).", "levels of the glass in our DFT code, once with HSE06 and twice with dielectric-dependent PBE0, 6 runs (121 atoms): 306 to 722 s each on 16 vCPUs (AMD EPYC).", "melt and quench of the insulator on the channel with PET-MAD, 10 runs (265 atoms): 557 to 1,673 s each on 16 vCPUs (AMD EPYC, Intel Xeon).", "r²SCAN relaxation of the stack in our DFT code, 10 runs (265 atoms): 270 to 821 s each on 16 vCPUs (AMD EPYC, Intel Xeon)."]}